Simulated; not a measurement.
{"formula": "V2OF5", "space_group": "P1", "property": "a calculation that gave no result", "of": {"calculation": "a switching path"}, "method": {"name": "a switching path, for the crystal as relaxed in r²SCAN+U (U = 1 eV on V)", "program": "The DFT code for the ground state"}, "notes": ["The remaining notes are on the crystal's structure and ground state.", "In our tests on five chlorides and bromides, the gap in r²SCAN with a U was up to 1.5 eV too narrow. We have tested no fluoride, whose gap may be several eV too narrow.", "r²SCAN+U can choose the wrong magnetic order, or give one to a crystal that really has none."], "structure": {"cell": {"a": 5.074, "b": 5.117, "c": 5.288, "alpha": 90.78, "beta": 118.18, "gamma": 119.25}, "sites": [["V", "1a", 0, 0, 0], ["V", "1a", 0.0074, 0.4849, 0.4764], ["O", "1a", 0.0715, 0.3343, 0.2515], ["F", "1a", 0.1135, 0.2533, 0.7576], ["F", "1a", 0.4945, 0.1392, 0.2604], ["F", "1a", 0.4975, 0.8523, 0.7411], ["F", "1a", 0.8842, 0.7421, 0.2429], ["F", "1a", 0.9048, 0.6435, 0.7401]], "relaxed_in": "r²SCAN+U (U = 1 eV on V)", "starting_structure": "a calculated one from the Materials Project"}, "ground_state": {"method": "r²SCAN+U", "program": "dft", "energy_above_hull_meV_per_atom": 2, "magnetic_order": "ferromagnetic"}, "notes_on_the_results": {"notes": ["The polarisation would be the change from a reference, a non-polar structure halfway to the reversed crystal, and each one that DFT was given couldn't be relaxed, or changed too far as it relaxed. The search found only far references, which take a large shear, or a shift of over 1.2 Å for some atom or 0.56 Å as a root mean square. A real crystal may well not switch by so long a route. Of four far references that were found, DFT was given only the nearest two."]}, "run_times": {"this_calculation": ["The learned potential PET-OMat, screening of polarisation-switching paths (8 atoms, 4 paths): 20 s on 4 vCPUs (AMD EPYC).", "r²SCAN+U relaxation, 6 runs (8 atoms, spin-polarised): from 24 s (224 k-points, 3 steps) to 41 s (5×5×5 k-mesh, 20 steps) on 16 vCPUs (AMD EPYC), summing to 3.1 min.", "r²SCAN+U single point, 3 runs (8 atoms, 480 k-points, spin-polarised): 15 to 22 s each on 16 vCPUs (AMD EPYC), summing to 57 s.", "Together these used 66 vCPU-minutes."]}}